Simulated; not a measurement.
{"formula": "Tm6ReO12", "space_group": "R-3", "property": "electronic permittivity and Born charges", "method": {"name": "HSE06 perturbation theory, with the ions held, on the structure from r²SCAN, in its magnetic order", "program": "our DFT code", "known_error": "In our tests of HSE06 on 15 magnetic insulators, beside four in which it gave no value or didn't finish, the electronic permittivity was typically 6% from the measured one, and no crystal's mean error was much over 10%, except in two compounds of Eu, whose values were 20 and 51% too high, but no tested crystal had 4f in the core or had a moment on a 4d or 5d metal."}, "notes": ["The indices and the reflectance, at normal incidence, hold well below the gap and above the vibrations, and the polarisability is by Clausius and Mossotti's relation. A single permittivity is a mean over directions, and the single index and the reflectance follow from the mean electronic permittivity. The principal indices are listed lowest first, and the birefringence is their spread.", "Tensors have x along a and y in the plane of a and b, and a Born tensor is that of the atom at its site's listed position, with a row for each direction of the field. An element's sites are numbered in the structure's order.", "The structure's stability wasn't tested in HSE06.", "The values leave out spin–orbit coupling.", "The remaining notes are on the crystal's structure and ground state.", "Tm is calculated as trivalent, with its 4f electrons held in the core, so their moment and levels are left out. Its PAW file is pslibrary's, regenerated with an added f projector that was set by agreement with VASP.", "Tm's empty 4f level may really lie below the conduction band, and narrow the gap.", "The ground state's values with spin–orbit coupling are our DFT code's without it, plus the changes that VASP finds in r²SCAN, since our DFT code can't add it with our PAW files that hold 4f electrons in the core.", "The magnetic orders were compared without spin–orbit coupling, which is strong on Re, and can change which is lowest.", "r²SCAN can choose the wrong magnetic order, or give one to a crystal that really has none."], "caution": "Some of these results are doubtful; see the notes after them.", "values": {"electronic_permittivity": 4.17, "refractive_index": 2.04, "principal_refractive_indices": [2.002, 2.061, 2.061], "birefringence": 0.059, "reflectance_below_the_gap": 0.117, "electronic_polarisability_Å3_per_formula_unit": 29.8, "electronic_permittivity_tensor": [[4.25, 0, 0], [0, 4.25, 0], [0, 0, 4.01]], "born_charges_e": [{"site": "Tm", "mean": 3.85, "tensor": [[3.92, 0.3, -0.29], [0.24, 3.83, -0.28], [-0.38, 0.19, 3.8]]}, {"site": "Re", "mean": 7.43, "tensor": [[8.03, -0.24, 0], [0.24, 8.03, 0], [0, 0, 6.23]]}, {"site": "O1", "mean": -2.54, "tensor": [[-2.76, -0.24, -0.12], [-0.18, -2.5, 0.11], [-0.03, -0.08, -2.35]]}, {"site": "O2", "mean": -2.56, "tensor": [[-1.96, 0.72, -0.35], [0.64, -3.21, 1.07], [-0.44, 1.25, -2.49]]}]}, "structure": {"cell": {"a": 9.605, "c": 9.116}, "sites": [["Tm", "18f", 0.0405, 0.2536, 0.6433], ["Re", "3a", 0, 0, 0], ["O", "18f", 0.0315, 0.2221, 0.3992], ["O", "18f", 0.0368, 0.1863, 0.8882]], "relaxed_in": "r²SCAN", "starting_structure": "a measured one from the Crystallography Open Database"}, "ground_state": {"method": "r²SCAN", "program": "our DFT code", "energy_above_hull_meV_per_atom": 0, "magnetic_order_without_4f_moments": "ferromagnetic", "kind_of_order_is_decided_in_this_method": false}, "notes_on_the_results": {"notes": ["Where the gap without exact exchange is narrow or closed, as it is here, HSE06's electronic permittivity can be far off.", "The remaining notes are on the crystal's structure and ground state.", "The magnetic order is undecided, since the lowest states are too close to rank with confidence.", "Without a U, the gap in r²SCAN of a compound with moments on an open d shell can be several times too narrow."]}, "run_times": {"this_property": ["Our DFT code, HSE06 single point (19 atoms, 54 k-points, spin-polarised): 3.7 min on 16 vCPUs (AMD EPYC).", "Our DFT code, HSE06 DFPT permittivity and Born charges with their ground state (19 atoms, 54 k-points, spin-polarised): 34 min on 32 vCPUs (Intel Xeon).", "Together these used 19 vCPU-hours."]}}